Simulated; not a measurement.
{"formula": "La2Rh2Cd", "space_group": "P4/mbm", "property": "orbital make-up of the electronic states", "method": {"name": "r²SCAN, with Löwdin's projections of the states", "program": "our DFT code", "known_error": "In our tests on 61 crystals, our DFT code and VASP agreed within 0.05 eV on a centre and 1 point on a share nine times in ten, but another choice of orbitals often changes a share by 10 to 60% of itself, and typically moves a centre by 0.1 eV, or by 0.3 for an early metal's d and 0.7 for a metal's p."}, "notes": ["Our DFT code projects the states on free atoms' orbitals, made orthogonal by Löwdin's method, and our own script averages over energy, so counts and shares are approximate.", "A shell's centre is the mean energy of the middle 80% of its filled states, over all its element's atoms, and its marks are the means around their 10% and 90% points. Its count includes its share of the bonds, so a formally empty shell has one too.", "In our tests against measurement (in arXiv:1505.05245 and arXiv:2007.11150), r²SCAN put the d states of Zn and Cd 1.6 to 3.2 eV too high.", "Energies are from the Fermi level, and states are counted down to −12 eV, or −17 for La 5d and Cd 4d. A shell may have gaps between its marks, so its centre is a mean and needn't be a level. Weight in a distant band can pull a mark far out, and the centre too.", "Densities of states are of both spins, and are converged to about 5%, except beside narrow peaks and in dips. Those at the Fermi level are averaged over about 0.1 eV, so beside a steep edge they take in its tail.", "The rest of the states lies in shells that aren't named, such as most elements' outer s, or in no orbital, as between the atoms. Most metals' empty p shells aren't projected on, so their neighbours' counts and shares take in part of that weight.", "The d shell of La is wide enough to take in part of the neighbours' states, so its weight in the filled states and at the Fermi level can be too high.", "The f shell of La is empty in the free atom, so its count is mixed in from other states, and its weight in the filled states and at the Fermi level depends much on the projection."], "values": {"filled_shells": {"La 5d": {"electrons_per_atom": 2.2, "centre_eV": -2.26, "lower_mark_eV": -4.2, "upper_mark_eV": -0.4}, "La 4f": {"electrons_per_atom": 0.2, "centre_eV": -1.7, "lower_mark_eV": -3.0, "upper_mark_eV": -0.3}, "Rh 4d": {"electrons_per_atom": 8.5, "centre_eV": -2.09, "lower_mark_eV": -3.1, "upper_mark_eV": -1.1}, "Cd 4d": {"electrons_per_atom": 9.9, "centre_eV": -8.89, "lower_mark_eV": -9.0, "upper_mark_eV": -8.8}}, "states_at_the_fermi_level_per_eV_per_atom": 0.66, "mean_states_per_eV_per_atom_in_ranges_from_the_fermi_level": {"−1.5 to 0 eV": 0.85, "−0.3 to 0 eV": 0.62, "0 to 0.3 eV": 0.68, "0 to 1.5 eV": 0.7}, "shares_at_the_fermi_level_percent": {"La 5d": 40, "Rh 4d": 25, "La 4f": 5, "Cd 4d": 1, "the rest": 30}, "states_at_the_fermi_level_per_eV_per_atom_of_its_element": {"La 5d": 0.66, "La 4f": 0.086, "Rh 4d": 0.41, "Cd 4d": 0.018}}, "structure": {"cell": {"a": 7.728, "c": 3.903}, "sites": [["La", "4g", 0.1671, 0.6671, 0], ["Rh", "4h", 0.3615, 0.8615, 0.5], ["Cd", "2b", 0, 0, 0.5]], "relaxed_in": "r²SCAN", "starting_structure": "a calculated one from the Materials Project"}, "ground_state": {"method": "r²SCAN", "program": "our DFT code", "energy_above_hull_meV_per_atom": 51, "magnetic_order": "none"}, "notes_on_the_results": {"notes": ["Within 1.5 eV of the Fermi level the density of states, per eV and atom and averaged over about 0.1 eV, is highest (1.91) at −1.45 eV. Within 1.5 eV of the Fermi level it is lowest (0.44) at −0.60 eV."]}, "run_times": {"this_property": ["Our DFT code, r²SCAN single point with density of states (10 atoms, 225 k-points, 1,377-point k-mesh for the density of states): 17 s on 16 vCPUs (AMD EPYC)."]}}